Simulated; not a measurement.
{"formula": "SrMg2In4", "space_group": "I4/mmm", "property": "relaxed structure and formation energy", "method": {"name": "r²SCAN", "program": "dft", "known_error": "On alloys and other crystals with few anions or none in our tests, it missed measured formation enthalpies by 0.05 eV per atom and volumes by 1.5% on average. Its competing phases and elements may have used any of our builds. Put on one zero, their energies agreed within 0.13 meV per atom in nine of ten, but about one magnetic run in fifty ended in another state."}, "notes": ["A learned potential took the relaxation's first steps, and DFT finished it. No distortion of lower symmetry was looked for, except any that an order of spins or orbitals brings, so the crystal may be unstable against one.", "The hull is built from a list of measured and predicted phases of these elements, in the same method. Most of those were relaxed by a learned potential and then loosely by DFT, which in a few left the potential's cell as it was.", "The states at the Fermi level are averaged over about 0.1 eV.", "The formation energy is relative to fcc Sr (ferromagnetic in r²SCAN, unlike the real metal; the moments lower that metal by about 8 meV per Sr atom), hcp Mg and tetragonal In.", "Our list of phases has no other structure of this formula, so none was compared."], "structure": {"cell": {"a": 7.902, "c": 5.819}, "sites": [["Sr", "2a", 0, 0, 0], ["Mg", "4d", 0, 0.5, 0.25], ["In", "8h", 0.3047, 0.3047, 0]], "relaxed_in": "r²SCAN", "before_relaxation": {"source": "a calculated one from the Alexandria database", "space_group": "I4/mmm", "cell": {"a": 8, "c": 5.836}, "sites": [["Sr", "2a", 0, 0, 0], ["Mg", "4d", 0, 0.5, 0.25], ["In", "8h", 0.3045, 0.3045, 0]]}}, "values": {"formation_energy_eV_per_atom": -0.294, "energy_above_hull_meV_per_atom": 62, "cohesive_energy_eV_per_atom": 2.41, "band_gap_eV": 0.0, "states_at_fermi_level_per_eV_per_atom": 0.41, "unenhanced_sommerfeld_coefficient_mJ_per_K2_per_mol_of_atoms": 0.97, "density_g_per_cm3": 5.44, "volume_Å3_per_atom": 25.95, "magnetic_order": "none", "dimensions_of_bonding": 3, "is_polar": false, "nearest_neighbours_Å": {"Mg–Mg": 2.91, "In–In": 3.09, "Sr–In": 3.41}, "neighbours": {"Sr": "12 In (4 at 3.41 and 8 at 3.64 Å)", "Mg": "2 Mg at 2.91 Å (180° apart) and 8 In at 3.21 Å", "In": "4 In (2 at 3.09 and 2 at 3.16 Å), 4 Mg at 3.21 Å and 3 Sr (1 at 3.41 and 2 at 3.64 Å)"}, "lowest_mixture_of_other_formulas": [{"formula": "SrMgIn3", "space_group": "I-4m2", "share_of_atoms": 0.714, "formation_energy_eV_per_atom": -0.444, "structure_is_from": "the Materials Project"}, {"formula": "MgIn", "space_group": "P4/mmm", "share_of_atoms": 0.286, "formation_energy_eV_per_atom": -0.136, "structure_is_from": "the Materials Project"}], "energy_above_that_mixture_meV_per_atom": 62}, "notes_on_the_results": {"notes": ["No moments survive from a start with parallel spins."]}, "run_times": {"relaxation_and_ground_state": ["The learned potential PET-MAD, first guess at the structure, which DFT may not use (7 atoms): 14 s on 4 vCPUs (AMD EPYC).", "r²SCAN single point, 4 runs (7 atoms): from 8 s (45 k-points, spin-polarised) to 14 s (500 k-points) on 4 vCPUs (AMD EPYC), summing to 43 s.", "r²SCAN relaxation (7 atoms, 256 k-points, 4 steps): 15 s on 4 vCPUs (AMD EPYC).", "r²SCAN relaxation (7 atoms, 500 k-points, 5 steps): 10 s on 16 vCPUs (AMD EPYC).", "r²SCAN single point with band energies (7 atoms, 256 k-points, bands at 146 k-points): 25 s on 4 vCPUs (AMD EPYC).", "Together these used 9.1 vCPU-minutes."]}}